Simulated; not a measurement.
{"formula": "Ca5Cu2Sn5", "space_group": "Immm", "property": "plasma frequency and Fermi velocity", "method": {"name": "r²SCAN", "program": "The DFT code and BoltzTraP2 26.3.1", "known_error": "In our tests on 28 metals, its plasma frequencies missed the measured ones by 13% in the median and were mostly too high, most of all in the magnets Fe and FeSn, at 1.7 and 2.6 times the measured."}, "notes": ["BoltzTraP2 interpolated the bands from 518 irreducible k-points. The sums over the Fermi surface are at 300 K, without spin–orbit coupling. The plasma frequency is Drude's, unscreened. All electrons are taken to have one mean free path λ, which isn't calculated. Correlations that make electrons heavier are left out."], "structure": {"cell": {"a": 4.742, "b": 9.986, "c": 12.946}, "sites": [["Ca", "2a", 0, 0, 0], ["Ca", "8l", 0, 0.3117, 0.1463], ["Cu", "4j", 0.5, 0, 0.1576], ["Sn", "2c", 0.5, 0.5, 0], ["Sn", "4h", 0, 0.3088, 0.5], ["Sn", "4i", 0, 0, 0.2542]], "relaxed_in": "r²SCAN", "starting_structure": "a calculated one from the Alexandria database"}, "values": {"plasma_frequency_eV": 3.46, "rms_fermi_velocity_1e5_m_per_s": 5.34, "resistivity_times_mean_free_path_1e-16_ohm_m2": 23.7, "lowest_plasma_frequency_eV": 3.38, "highest_plasma_frequency_eV": 3.55, "resistivity_times_mean_free_path_along_best_axis_1e-16_ohm_m2": 22.9, "resistivity_times_mean_free_path_along_worst_axis_1e-16_ohm_m2": 24.8}, "ground_state": {"method": "r²SCAN", "program": "dft", "energy_above_hull_meV_per_atom": 72, "magnetic_order": "none"}, "notes_on_the_results": {"notes": ["The plasma frequency is 3.55 eV along c, 3.44 along b and 3.38 along a, with a root mean square of 3.46. On their own k-mesh, these sums have 0.41 states per eV and atom at the Fermi level.", "The resistivity times λ is 22.9 × 10⁻¹⁶ Ω m² along a, 23.5 along c and 24.8 along b, with a harmonic mean of 23.7.", "The remaining notes are on the crystal's structure and ground state.", "The crystal's relaxation began in space group C2/m with 12 atoms in the primitive cell, and ended within 0.03 Å of the higher symmetry of space group Immm."]}, "run_times": {"this_property": ["r²SCAN single point with band energies, 5 runs (12 atoms, 135 k-points): from 13 s (bands at 72 k-points) to 65 s (bands at 320 k-points) on 16 vCPUs, summing to 3.2 min.", "BoltzTraP2, band interpolation and Boltzmann transport, 3 runs (12 atoms, 6 bands): from 5 s (184 irreducible k-points) to 7 s (518 irreducible k-points) on 4 vCPUs (Intel Xeon), summing to 19 s.", "Together these used 52 vCPU-minutes."]}}